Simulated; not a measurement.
{"formula": "K3Cu2O4", "space_group": "Cmcm", "property": "electronic permittivity and Born charges", "method": {"name": "HSE06 perturbation theory, with the ions held, on the structure from r²SCAN, in its magnetic order and averaged over that order's domains", "program": "dft", "known_error": "In our tests of HSE06 on 15 magnetic insulators, beside four in which it gave no value or didn't finish, the electronic permittivity was typically 6% from the measured one, and no crystal's mean error was much over 10%, except in two compounds of Eu, whose values were 20 and 51% too high."}, "notes": ["The indices and the reflectance, at normal incidence, hold well below the gap and above the vibrations, and the polarisability is by Clausius and Mossotti's relation. A single permittivity is a mean over directions, and the single index and the reflectance follow from the mean electronic permittivity. The principal indices are listed lowest first, and the birefringence is their spread.", "Tensors have x along a and y in the plane of a and b, and a Born tensor is that of the atom at its site's listed position, with a row for each direction of the field. An element's sites are numbered in the structure's order.", "The structure's stability wasn't tested in HSE06.", "The remaining notes are on the crystal's structure and ground state.", "r²SCAN can choose the wrong magnetic order, or give one to a crystal that really has none."], "caution": "Some of these results are doubtful; see the notes after them.", "values": {"electronic_permittivity": 3.33, "refractive_index": 1.82, "principal_refractive_indices": [1.612, 1.758, 2.072], "birefringence": 0.46, "reflectance_below_the_gap": 0.085, "electronic_polarisability_Å3_per_formula_unit": 15.4, "electronic_permittivity_tensor": [[3.09, 0, 0], [0, 2.6, 0], [0, 0, 4.29]], "born_charges_e": [{"site": "K1", "mean": 1.29, "tensor": [[1.48, 0, 0], [0, 1.11, 0], [0, 0, 1.27]]}, {"site": "K2", "mean": 1.16, "tensor": [[1.29, 0, 0], [0, 1.3, -0.21], [0, -0.07, 0.9]]}, {"site": "Cu1", "mean": 1.32, "tensor": [[1.3, 0, 0], [0, 0.45, -0.6], [0, -1.13, 2.21]]}, {"site": "Cu2", "mean": 1.6, "tensor": [[0.94, 0, 0], [0, 0.12, 0], [0, 0, 3.73]]}, {"site": "O", "mean": -1.63, "tensor": [[-1.57, -0.27, -0.21], [-0.24, -1.07, -0.05], [-0.4, -0.32, -2.25]]}]}, "structure": {"cell": {"a": 6.084, "b": 8.984, "c": 10.823}, "sites": [["K", "4c", 0, 0.304, 0.25], ["K", "8f", 0, 0.3474, 0.5678], ["Cu", "4a", 0, 0, 0], ["Cu", "4c", 0, 0.9361, 0.25], ["O", "16h", 0.2047, 0.0641, 0.6128]], "relaxed_in": "r²SCAN", "starting_structure": "a calculated one from the Materials Project"}, "ground_state": {"method": "r²SCAN", "program": "dft", "energy_above_hull_meV_per_atom": 0, "magnetic_order": "antiferromagnetic"}, "notes_on_the_results": {"notes": ["Where the gap without exact exchange is narrow or closed, as it is here, HSE06's electronic permittivity can be far off.", "The remaining notes are on the crystal's structure and ground state.", "Without a U, the gap in r²SCAN of a compound with moments on an open d shell can be several times too narrow."]}, "run_times": {"this_property": ["HSE06 single point (36 atoms, 16 k-points, spin-polarised): 2.4 min on 16 vCPUs (AMD EPYC).", "HSE06 DFPT permittivity and Born charges with their ground state (36 atoms, 16 k-points, further k-points of its own for the field's response, spin-polarised): 28 min on 32 vCPUs (AMD EPYC).", "Together these used 16 vCPU-hours."]}}